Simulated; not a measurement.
{"formula": "V5B6", "space_group": "Cmmm", "property": "surface energy and work function", "of": {"face": "(0 0 1)", "terminations": ["V3B2, with V2B4 at 1.51 Å beneath it as cut", "V2B4, with V3B2 at 1.52 Å beneath it as cut"]}, "method": {"name": "r²SCAN on a slab", "program": "dft", "known_error": "In our r²SCAN tests, work functions were 0.2 eV too low on average and up to 0.7 (37 faces of 16 crystals), and five elements' mean surface energies within 21% of measurement; compounds' are untested."}, "notes": ["The surface stress is rough: in our test on one face of a metal, it went from 0.8 to 1.9 N/m with the mesh and the thickness.", "The cut breaks 57.5 V–B (2.20 to 2.35 Å) and 28.7 V–V (2.68 to 3.03 Å) bonds per nm², for the two new faces together.", "The slab's two sides differ, so its energy and stress are their means, and any pair of numbers is in the order of the terminations.", "The slab is bare and stoichiometric. A learned potential (PET-OMat) chose its cut and starting positions, from which r²SCAN relaxed it, with its middle held. A reconstruction may have been missed, and no other thickness was tried."], "structure": {"cell": {"a": 2.965, "b": 21.134, "c": 3.03}, "sites": [["V", "2a", 0, 0, 0], ["V", "4i", 0, 0.3834, 0], ["V", "4j", 0, 0.1943, 0.5], ["B", "4i", 0, 0.274, 0], ["B", "4j", 0, 0.085, 0.5], ["B", "4j", 0, 0.4592, 0.5]], "relaxed_in": "r²SCAN", "starting_structure": "a calculated one from the Materials Project", "slab": {"atoms": 44, "thickness_A": 12.1, "surface_cell": {"a": 2.96, "b": 10.67, "gamma": 98.0}}}, "values": {"mean_surface_energy_J_per_m2": 4.45, "work_function_eV": [4.36, 4.61], "mean_tensile_surface_stress_averaged_over_directions_N_per_m": 1.6, "outer_atoms_move_out_from_slab_middle_A": [{"V": -0.11, "B": -0.07}, {"V": -0.06, "B": {"least": -0.12, "greatest": 0.06}}]}, "ground_state": {"method": "r²SCAN", "program": "dft", "energy_above_hull_meV_per_atom": 4, "magnetic_order": "none"}, "run_times": {"this_property": ["The learned potential PET-OMat, first guess at the structure, which DFT may not use (11 atoms): 8 s on 4 vCPUs (Intel Xeon).", "The learned potential PET-OMat, screening and relaxations of candidate slabs, 3 runs (at most 112 atoms): from 44 s (1 face) to 3.8 min (15 faces) on 16 vCPUs, summing to 5.3 min.", "r²SCAN relaxation in a fixed cell (66 atoms, 36 k-points, cell with vacuum, 5 steps): 4 s on one H100 GPU.", "r²SCAN single point (66 atoms, 65 k-points, cell with vacuum): 4 s on one H100 GPU.", "r²SCAN single point, 2 runs (11 atoms): 46 s (2,394 k-points) and 48 s (2,080 k-points) on 4 vCPUs.", "r²SCAN relaxation in a fixed cell (11 atoms, 156 k-points, cell with vacuum, 5 steps): 30 s on 4 vCPUs (Intel Xeon 6975P-C).", "r²SCAN relaxation in a fixed cell (44 atoms, 52 k-points, cell with vacuum, 6 steps): 39 s on 16 vCPUs (AMD EPYC).", "r²SCAN single point (11 atoms, 342 k-points, cell with vacuum): 63 s on 4 vCPUs (Intel Xeon Platinum 8259CL).", "r²SCAN single point, 2 runs: 15 s (11 atoms, 2,508 k-points) and 88 s (44 atoms, 114 k-points, cell with vacuum) on 16 vCPUs.", "Together these used 2.3 vCPU-hours and 9 s of an H100.", "These runs were for 3 cuts of its faces together."]}}